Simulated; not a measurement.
{"series": "Wet etching of Si(NHSiH₃)₂(OH)–OSiH₃, with 3 further water molecules", "what_changes": "the etchant", "about": "These values are gathered from the members' own records, and the series may have further members that aren't given here. A pair of members is compared in the methods that have both. The methods disagree on it if two put it in opposite orders, each by more than any stated margin, and it's otherwise too close to tell if one is within that margin. Signs are counted likewise. A percentage is null where the mean size is within the margin. Agreement between methods doesn't show that they're right.", "quantities": [{"quantity": "the free-energy barrier at 25 °C, in kJ/mol, as the largest rise from the separate reactants, their complex or an intermediate", "methods_and_checks": ["Each cluster is a free molecule, whose name gives the bond that breaks after a dash, or as atoms 1 and 2 of its SMILES, and one step's rate isn't a film's etch rate. The functionals' values are def2-TZVPD single points by PySCF 2.15.1, in SMD water unless another continuum is named, on B3LYP-D4's structures, which a learned potential proposed, and with B3LYP-D4's vibrations. Any CCSD(T) is Psi4 1.11's DLPNO, with MP2's correction to the basis limit and ωB97M-V's solvation. The separate reactants are the cluster alone, and the etchant with its waters, each at 1 mol/L but for water, which is pure. Every method's barrier is along the path whose top is the lowest found by ωB97M-V, though it may start from a minimum beside that path, and every method's highest free energy is on that same path, which needn't be the lowest by the other methods. These calculations missed their check against measurements. ωB97M-V's barriers are 13 kJ/mol (17%) off on average for molecules in water, and order 49 of 53 clearly different pairs rightly, but its differences are about as far off as the measured ones are large. Against films' etch rates it's 27 kJ/mol (30%) off for Si, Ge and their compounds, and 44 (54%) too low for metals' oxides. It orders only 24 of 35 clear pairs of films rightly, and wrongly makes nitride faster than silica in dilute HF, and Ge slower than Si in H₂O₂.", {"for": ["OH⁻", "H₃O⁺ (hydrolysis)", "water, helped by H₃PO₄"], "about": "Water's own path also runs in such a bath, so a barrier above water's doesn't mean that this etchant slows the step."}, {"for": ["HF with H₃O⁺"], "about": "The etchant's parts start together, and the cost of bringing them together from a dilute bath is left out."}], "members": [{"member": "water", "note": "Associative.", "ωB97M-V": 87.1, "PBE0-D3(BJ)": 81.9, "r²SCAN-D4": 73.6, "LC-ωPBE-D3(BJ)": 85.0, "ωB97M-V in C-PCM": 95.1}, {"member": "OH⁻", "note": "Associative.", "ωB97M-V": 38.9, "PBE0-D3(BJ)": 44.6, "r²SCAN-D4": 38.6, "LC-ωPBE-D3(BJ)": 45.8, "ωB97M-V in C-PCM": 36.1}, {"member": "H₃O⁺ (hydrolysis)", "note": "Associative.", "ωB97M-V": 60.5, "PBE0-D3(BJ)": 65.8, "r²SCAN-D4": 58.6, "LC-ωPBE-D3(BJ)": 59.6, "ωB97M-V in C-PCM": 64.9}, {"member": "HF", "note": "Associative.", "ωB97M-V": 52.7, "PBE0-D3(BJ)": 55.4, "r²SCAN-D4": 50.3, "LC-ωPBE-D3(BJ)": 55.0, "ωB97M-V in C-PCM": 61.4}, {"member": "F⁻", "note": "Associative.", "ωB97M-V": 68.7, "PBE0-D3(BJ)": 70.9, "r²SCAN-D4": 57.6, "LC-ωPBE-D3(BJ)": 81.0, "ωB97M-V in C-PCM": 63.2}, {"member": "HF₂⁻", "note": "Associative.", "ωB97M-V": 55.3, "PBE0-D3(BJ)": 59.9, "r²SCAN-D4": 47.0, "LC-ωPBE-D3(BJ)": 66.3, "ωB97M-V in C-PCM": 56.2}, {"member": "HF with H₃O⁺", "note": "Associative. Its zero leaves out the coming together of HF and H₃O⁺ from a dilute bath, whose free energy is +21 kJ/mol by ωB97M-V at 1 mol/L, from three waters round each.", "ωB97M-V": 40.6, "PBE0-D3(BJ)": 41.9, "r²SCAN-D4": 38.8, "LC-ωPBE-D3(BJ)": 47.6, "ωB97M-V in C-PCM": 41.4}, {"member": "H₃PO₄", "note": "Associative.", "ωB97M-V": 59.5, "PBE0-D3(BJ)": 63.9, "r²SCAN-D4": 57.8, "LC-ωPBE-D3(BJ)": 59.8, "ωB97M-V in C-PCM": 71.6}, {"member": "water, helped by H₃PO₄", "note": "Associative.", "ωB97M-V": 65.1, "PBE0-D3(BJ)": 67.0, "r²SCAN-D4": 62.9, "LC-ωPBE-D3(BJ)": 65.8, "ωB97M-V in C-PCM": 71.3}], "agreement": {"margin": 4.0, "all methods": {"on_each_member's_sign": {"agree": 9, "disagree": 0}, "on_each_pair's_order": {"agree": 22, "disagree": 5, "too_close_to_tell": 9}}, "PBE0-D3(BJ) against ωB97M-V": {"on_each_member's_sign": {"agree": 9, "disagree": 0}, "on_each_pair's_order": {"agree": 29, "disagree": 0, "too_close_to_tell": 7}, "mean_difference": 2.54, "mean_absolute_difference_as_percent_of_the_mean_size": 6.3, "mean_absolute_difference_in_changes_between_members_as_percent_of_their_mean_size": 20.6}, "r²SCAN-D4 against ωB97M-V": {"on_each_member's_sign": {"agree": 9, "disagree": 0}, "on_each_pair's_order": {"agree": 30, "disagree": 0, "too_close_to_tell": 6}, "mean_difference": -4.8, "mean_absolute_difference_as_percent_of_the_mean_size": 8.2, "mean_absolute_difference_in_changes_between_members_as_percent_of_their_mean_size": 30.8}, "LC-ωPBE-D3(BJ) against ωB97M-V": {"on_each_member's_sign": {"agree": 9, "disagree": 0}, "on_each_pair's_order": {"agree": 28, "disagree": 2, "too_close_to_tell": 6}, "mean_difference": 4.17, "mean_absolute_difference_as_percent_of_the_mean_size": 8.2, "mean_absolute_difference_in_changes_between_members_as_percent_of_their_mean_size": 36.8}, "ωB97M-V in C-PCM against ωB97M-V": {"on_each_member's_sign": {"agree": 9, "disagree": 0}, "on_each_pair's_order": {"agree": 27, "disagree": 1, "too_close_to_tell": 8}, "mean_difference": 3.64, "mean_absolute_difference_as_percent_of_the_mean_size": 9.3, "mean_absolute_difference_in_changes_between_members_as_percent_of_their_mean_size": 40.6}}}, {"quantity": "the path's highest free energy above the separate reactants at 25 °C, in kJ/mol", "methods_and_checks": ["Each cluster is a free molecule, whose name gives the bond that breaks after a dash, or as atoms 1 and 2 of its SMILES, and one step's rate isn't a film's etch rate. The functionals' values are def2-TZVPD single points by PySCF 2.15.1, in SMD water unless another continuum is named, on B3LYP-D4's structures, which a learned potential proposed, and with B3LYP-D4's vibrations. Any CCSD(T) is Psi4 1.11's DLPNO, with MP2's correction to the basis limit and ωB97M-V's solvation. The separate reactants are the cluster alone, and the etchant with its waters, each at 1 mol/L but for water, which is pure. Every method's barrier is along the path whose top is the lowest found by ωB97M-V, though it may start from a minimum beside that path, and every method's highest free energy is on that same path, which needn't be the lowest by the other methods. These calculations missed their check against measurements. ωB97M-V's barriers are 13 kJ/mol (17%) off on average for molecules in water, and order 49 of 53 clearly different pairs rightly, but its differences are about as far off as the measured ones are large. Against films' etch rates it's 27 kJ/mol (30%) off for Si, Ge and their compounds, and 44 (54%) too low for metals' oxides. It orders only 24 of 35 clear pairs of films rightly, and wrongly makes nitride faster than silica in dilute HF, and Ge slower than Si in H₂O₂.", {"for": ["OH⁻", "H₃O⁺ (hydrolysis)", "water, helped by H₃PO₄"], "about": "Water's own path also runs in such a bath, so a barrier above water's doesn't mean that this etchant slows the step."}, {"for": ["HF with H₃O⁺"], "about": "The etchant's parts start together, and the cost of bringing them together from a dilute bath is left out."}], "members": [{"member": "water", "ωB97M-V": 87.1, "PBE0-D3(BJ)": 81.9, "r²SCAN-D4": 73.6, "LC-ωPBE-D3(BJ)": 85.0, "ωB97M-V in C-PCM": 95.1}, {"member": "OH⁻", "ωB97M-V": 38.2, "PBE0-D3(BJ)": 43.3, "r²SCAN-D4": 34.2, "LC-ωPBE-D3(BJ)": 45.8, "ωB97M-V in C-PCM": 34.2}, {"member": "H₃O⁺ (hydrolysis)", "ωB97M-V": 60.5, "PBE0-D3(BJ)": 65.8, "r²SCAN-D4": 58.6, "LC-ωPBE-D3(BJ)": 59.6, "ωB97M-V in C-PCM": 64.9}, {"member": "HF", "ωB97M-V": 52.7, "PBE0-D3(BJ)": 55.4, "r²SCAN-D4": 46.2, "LC-ωPBE-D3(BJ)": 55.0, "ωB97M-V in C-PCM": 61.4}, {"member": "F⁻", "ωB97M-V": 68.7, "PBE0-D3(BJ)": 70.9, "r²SCAN-D4": 57.6, "LC-ωPBE-D3(BJ)": 81.0, "ωB97M-V in C-PCM": 63.2}, {"member": "HF₂⁻", "ωB97M-V": 55.3, "PBE0-D3(BJ)": 59.9, "r²SCAN-D4": 47.0, "LC-ωPBE-D3(BJ)": 66.3, "ωB97M-V in C-PCM": 56.2}, {"member": "HF with H₃O⁺", "ωB97M-V": 27.7, "PBE0-D3(BJ)": 35.9, "r²SCAN-D4": 31.0, "LC-ωPBE-D3(BJ)": 34.4, "ωB97M-V in C-PCM": 22.2}, {"member": "H₃PO₄", "ωB97M-V": 59.5, "PBE0-D3(BJ)": 63.9, "r²SCAN-D4": 57.2, "LC-ωPBE-D3(BJ)": 55.5, "ωB97M-V in C-PCM": 71.6}, {"member": "water, helped by H₃PO₄", "ωB97M-V": 65.1, "PBE0-D3(BJ)": 67.0, "r²SCAN-D4": 62.9, "LC-ωPBE-D3(BJ)": 65.8, "ωB97M-V in C-PCM": 71.3}], "agreement": {"margin": 4.0, "all methods": {"on_each_member's_sign": {"agree": 9, "disagree": 0}, "on_each_pair's_order": {"agree": 21, "disagree": 6, "too_close_to_tell": 9}}, "PBE0-D3(BJ) against ωB97M-V": {"on_each_member's_sign": {"agree": 9, "disagree": 0}, "on_each_pair's_order": {"agree": 30, "disagree": 0, "too_close_to_tell": 6}, "mean_difference": 3.24, "mean_absolute_difference_as_percent_of_the_mean_size": 7.7, "mean_absolute_difference_in_changes_between_members_as_percent_of_their_mean_size": 19.9}, "r²SCAN-D4 against ωB97M-V": {"on_each_member's_sign": {"agree": 9, "disagree": 0}, "on_each_pair's_order": {"agree": 30, "disagree": 0, "too_close_to_tell": 6}, "mean_difference": -5.17, "mean_absolute_difference_as_percent_of_the_mean_size": 10.3, "mean_absolute_difference_in_changes_between_members_as_percent_of_their_mean_size": 31.0}, "LC-ωPBE-D3(BJ) against ωB97M-V": {"on_each_member's_sign": {"agree": 9, "disagree": 0}, "on_each_pair's_order": {"agree": 28, "disagree": 2, "too_close_to_tell": 6}, "mean_difference": 3.73, "mean_absolute_difference_as_percent_of_the_mean_size": 9.2, "mean_absolute_difference_in_changes_between_members_as_percent_of_their_mean_size": 35.5}, "ωB97M-V in C-PCM against ωB97M-V": {"on_each_member's_sign": {"agree": 9, "disagree": 0}, "on_each_pair's_order": {"agree": 28, "disagree": 1, "too_close_to_tell": 7}, "mean_difference": 2.81, "mean_absolute_difference_as_percent_of_the_mean_size": 10.7, "mean_absolute_difference_in_changes_between_members_as_percent_of_their_mean_size": 39.6}}}, {"quantity": "the free energy of the whole reaction with the neutral reagent, between separate molecules with no explicit water at 25 °C, in kJ/mol", "methods_and_checks": ["Each cluster is a free molecule, whose name gives the bond that breaks after a dash, or as atoms 1 and 2 of its SMILES, and one step's rate isn't a film's etch rate. The functionals' values are def2-TZVPD single points by PySCF 2.15.1, in SMD water unless another continuum is named, on B3LYP-D4's structures, which a learned potential proposed, and with B3LYP-D4's vibrations. Any CCSD(T) is Psi4 1.11's DLPNO, with MP2's correction to the basis limit and ωB97M-V's solvation. The separate reactants are the cluster alone, and the etchant with its waters, each at 1 mol/L but for water, which is pure.", "Against eight measured equilibria, ωB97M-V's net reactions are 28 kJ/mol (109%) too favourable for the four in which HF replaces a borate's OH, and 6 (47%) off on average for the rest.", {"for": ["HF"], "about": "Against the NBS tables (Wagman et al., J. Phys. Chem. Ref. Data 11, Suppl. 2, 1982), ωB97M-V in SMD hydrates a lone HF 14 kJ/mol (43%) too weakly, and a water 4 kJ/mol (16%) too strongly, which by itself makes the side with HF too high."}], "members": [{"member": "water", "ωB97M-V": 7.9, "PBE0-D3(BJ)": 9.7, "r²SCAN-D4": 7.0, "LC-ωPBE-D3(BJ)": 12.2, "CCSD(T)": 9.5, "ωB97M-V in C-PCM": 7.7}, {"member": "HF", "ωB97M-V": -30.4, "PBE0-D3(BJ)": -27.5, "r²SCAN-D4": -33.0, "LC-ωPBE-D3(BJ)": -25.5, "CCSD(T)": -28.8, "ωB97M-V in C-PCM": -27.1}, {"member": "H₃PO₄", "ωB97M-V": 4.5, "PBE0-D3(BJ)": 3.9, "r²SCAN-D4": 5.9, "LC-ωPBE-D3(BJ)": 2.4, "CCSD(T)": 6.2, "ωB97M-V in C-PCM": 9.8}], "agreement": {"margin": 4.0, "all methods": {"on_each_member's_sign": {"agree": 2, "disagree": 0, "too_close_to_tell": 1}, "on_each_pair's_order": {"agree": 2, "disagree": 0, "too_close_to_tell": 1}}, "PBE0-D3(BJ) against ωB97M-V": {"on_each_member's_sign": {"agree": 2, "disagree": 0, "too_close_to_tell": 1}, "on_each_pair's_order": {"agree": 2, "disagree": 0, "too_close_to_tell": 1}, "mean_difference": 1.37, "mean_absolute_difference_as_percent_of_the_mean_size": 12.4, "mean_absolute_difference_in_changes_between_members_as_percent_of_their_mean_size": 9.1}, "r²SCAN-D4 against ωB97M-V": {"on_each_member's_sign": {"agree": 3, "disagree": 0}, "on_each_pair's_order": {"agree": 2, "disagree": 0, "too_close_to_tell": 1}, "mean_difference": -0.7, "mean_absolute_difference_as_percent_of_the_mean_size": 11.4, "mean_absolute_difference_in_changes_between_members_as_percent_of_their_mean_size": 10.4}, "LC-ωPBE-D3(BJ) against ωB97M-V": {"on_each_member's_sign": {"agree": 2, "disagree": 0, "too_close_to_tell": 1}, "on_each_pair's_order": {"agree": 2, "disagree": 0, "too_close_to_tell": 1}, "mean_difference": 2.37, "mean_absolute_difference_as_percent_of_the_mean_size": 26.4, "mean_absolute_difference_in_changes_between_members_as_percent_of_their_mean_size": 18.3}, "CCSD(T) against ωB97M-V": {"on_each_member's_sign": {"agree": 3, "disagree": 0}, "on_each_pair's_order": {"agree": 2, "disagree": 0, "too_close_to_tell": 1}, "mean_difference": 1.63, "mean_absolute_difference_as_percent_of_the_mean_size": 11.4, "mean_absolute_difference_in_changes_between_members_as_percent_of_their_mean_size": 0.3}, "ωB97M-V in C-PCM against ωB97M-V": {"on_each_member's_sign": {"agree": 3, "disagree": 0}, "on_each_pair's_order": {"agree": 2, "disagree": 0, "too_close_to_tell": 1}, "mean_difference": 2.8, "mean_absolute_difference_as_percent_of_the_mean_size": 20.6, "mean_absolute_difference_in_changes_between_members_as_percent_of_their_mean_size": 14.4}}}]}